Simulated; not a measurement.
{"formula": "AcInF6", "space_group": "Fm-3m", "property": "spin–orbit splittings at the band edges", "method": {"name": "r²SCAN with spin–orbit coupling", "program": "dft", "known_error": "In our tests on 11 semiconductors with no atom heavier than tellurium, r²SCAN's split-off energies were typically 5% under the measured ones (in Carrier and Wei, arXiv:cond-mat/0403409), while its gaps are usually too narrow, and its spin splittings have had only one test against measurement (Sakano et al., arXiv:1205.3005)."}, "notes": ["The bands, and so the gap, were made self-consistent with spin–orbit coupling, with no atom moved.", "The crystal has an inversion, which with time reversal keeps every level twofold, so no band's spins are split.", "The remaining notes are on the crystal's structure and ground state.", "The gap of a halide in r²SCAN is typically 25 to 35% too narrow, by our tests.", "With spin–orbit coupling a gap in r²SCAN is usually too narrow, so it needn't be nearer the real one than the gap without."], "structure": {"cell": {"a": 8.988}, "sites": [["In", "4a", 0, 0, 0], ["Ac", "4b", 0.5, 0.5, 0.5], ["F", "24e", 0.2311, 0, 0]], "relaxed_in": "r²SCAN", "starting_structure": "a calculated one from the Open Quantum Materials Database"}, "values": {"r²SCAN_gap_without_the_coupling_eV": 6.54, "r²SCAN_gap_with_the_coupling_eV": 6.32, "valence_top_at": "L", "conduction_bottom_at": "Γ", "valence_spin_splitting_meV": 0, "valence_spin_splitting_coefficient_α_eV_Å": 0, "conduction_spin_splitting_meV": 0, "conduction_spin_splitting_coefficient_α_eV_Å": 0}, "ground_state": {"method": "r²SCAN", "program": "dft", "energy_above_hull_meV_per_atom": 110, "magnetic_order": "none"}, "notes_on_the_results": {"notes": ["Without the coupling, neither edge is a threefold level that lies clear of the other bands, so no split-off energy is given."]}, "run_times": {"this_property": ["r²SCAN+SOC single point with band energies (8 atoms, 4×4×4 k-mesh, with a search for the band edges over many further k-points): 18 s on 16 vCPUs (AMD EPYC)."]}}